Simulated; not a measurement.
{"formula": "Ca6Se5", "space_group": "C2/m", "property": "band gap under pressure", "method": {"name": "r²SCAN+rVV10, from cells of slightly less and more volume with the shape and atoms relaxed, at 0 K", "program": "dft", "known_error": "In our tests of r²SCAN on nine mostly stiff crystals without moments, the gap's dE/d ln V was on average 1.0 eV from the measured one and its dE/dP 7 meV per GPa, though a soft crystal's error per GPa can be many times that."}, "caution": "Some of these results are doubtful; see the notes after them.", "structure": {"cell": {"a": 7.194, "b": 12.459, "c": 7.195, "beta": 109.5}, "sites": [["Ca", "4i", 0.2534, 0, 0.7481], ["Ca", "8j", 0.2471, 0.3355, 0.7477], ["Se", "2a", 0, 0, 0], ["Se", "4g", 0, 0.3324, 0], ["Se", "4h", 0, 0.1666, 0.5]], "relaxed_in": "r²SCAN+rVV10", "starting_structure": "a calculated one from the Alexandria database"}, "values": {"gap_slope_with_pressure_meV_per_GPa": -12.9, "gap_slope_with_log_volume_eV": 0.59, "least_direct_gap_slope_with_log_volume_eV": 0.67, "hydrostatic_bulk_modulus_GPa": 45.9}, "ground_state": {"method": "r²SCAN+rVV10", "program": "dft", "energy_above_hull_meV_per_atom": 50, "band_gap_eV": 0.52, "magnetic_order": "none"}, "notes_on_the_results": {"notes": ["With 2% less and more volume (steps of 0.02 in ln V), and the shape and atoms relaxed, the pressure changes by +0.95 and −0.88 GPa, which is a bulk modulus of 45.9 GPa. Each 1% of volume changes a by 0.33%, b by 0.34% and c by 0.33%, and the angles too.", "The r²SCAN+rVV10 gap changes by −12 meV when squeezed and by +12 meV when stretched, so dE/d ln V is 0.59 eV and dE/dP is −12.9 meV per GPa.", "The least direct gap changes by −14 meV when squeezed and by +13 meV when stretched, so its dE/d ln V is 0.67 eV and its dE/dP is −14.6 meV per GPa.", "A slope of under 1 eV in the volume is within the method's error, so even its sign is unsure.", "The remaining notes are on the crystal's structure and ground state.", "At its size, the gap in r²SCAN+rVV10 is typically 20 to 40% too narrow, by our tests, and can be under half the real one."]}, "run_times": {"this_property": ["r²SCAN+rVV10 relaxation in a fixed cell, 7 runs (11 atoms, 135 k-points): from 6 s (1 step) to 20 s (4 steps) on 16 vCPUs (AMD EPYC), summing to 89 s.", "r²SCAN+rVV10 single point with band energies, 3 runs (11 atoms, bands at 27 k-points): from 7 s to 9 s (both of those: 84 k-points) on 16 vCPUs, summing to 24 s.", "Together these used 30 vCPU-minutes."]}}